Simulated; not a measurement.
{"material": "amorphous Ge₃₉Sb₂₁Se₂₄S₁₆", "family": "infrared chalcogenide glasses", "design": {"base": "Ge", "second": "Se", "second_percent": 24, "third": "S", "third_percent": 16, "fourth": "Sb", "fourth_percent": 21}, "nominal_atomic_percent": {"Ge": 39.0, "S": 16.0, "Sb": 21.0, "Se": 24.0}, "method": "One cell of this glass, which learned potentials quenched from the melt and DFT then relaxed. One cell's values scatter about the glass's. The melts were cooled under a load, which was chosen to bring six trial glasses near their measured densities. So fast a quench leaves more disorder than a real glass has, and the composition may really crystallise or unmix. VASP then calculated the cells in r²SCAN+rVV10 at one k-point, without spin. A cell counts as relaxed if no force is over 0.15 eV/Å. A learned potential proposes how the ions follow a strain or a field, and directions in which it slides are pinned. That can leave one cell's modulus a fifth too high. The moduli are Voigt's averages, an upper bound. Neighbours are counted within 0.4 Å of the sum of their covalent radii but not across four-membered rings, and their means are over the atoms. The mean bond length averages each kind of bond's median. The formation energy is from the elements' crystals and molecules, whose runs had their own cutoff and k-meshes, with no correction. The electrons' responses are plain r²SCAN's. The spectrum is of independent electrons on a finer mesh, with the empty bands raised by HSE06's shift. Tauc's line is fitted where α is 100,000 to 400,000 per cm. The index is at 1550 nm, from that spectrum alone. The index leaves out the defects' absorption, below the Tauc gap or under 0.25 eV in r²SCAN. A nearly gapless cell's index can be a fifth from the others'.", "check_against_measurements": {"summary": "Against measurements on chalcogenide films and glasses, this method's mean error, and its root-mean-square error in a change, were: density 3% low and 4% (32 cases, and 1 with no value); Young's modulus 14% low and 20% (32 cases); index 7% high and 11% (18 cases); dielectric constant κ 4% high and 24% (8 cases, and 2 with no value); Tauc gap 22% low and 29% (27 cases). Over amorphous materials of all sorts, they were 1% high and 2% for 50 bond lengths, and 1% high and 13% for 53 coordination numbers. Between like materials the Tauc gap did no better than predicting no change. There were too few cases to judge dielectric constant κ. No formation energy or thermal conductivity was compared.", "properties": {"density": {"bar": "met", "least_change_taken_as_resolved": "10%"}, "Young's modulus": {"bar": "missed, with an error in a change of 20%, against a bar of 13% and 44% for predicting no change", "least_change_taken_as_resolved": "22%"}, "refractive index": {"bar": "missed, with an error in a change of 11%, against a bar of 3.5% and 22% for predicting no change", "least_change_taken_as_resolved": "13%"}, "mean bond length": {"bar": "missed, with an error in a change of 2.7% among films, against a bar of 2% and 22% for predicting no change", "least_change_taken_as_resolved": "4%"}, "mean coordination number": {"bar": "missed, with an error in a change of 13% (15% among films), against a bar of 10% and 69% for predicting no change", "least_change_taken_as_resolved": "17%"}}, "failed": {"Tauc gap, between like materials": "an error in a change of 29%, against a bar of 9% and 24% for predicting no change"}}, "atoms_in_the_cell": {"Ge": 38, "S": 16, "Sb": 20, "Se": 23}, "density_g_per_cm3": 4.729, "youngs_modulus_gpa": 29.049, "mean_coordination": 2.969, "mean_bond_length_angstrom": 2.509, "formation_energy_ev_per_atom": -0.087, "refractive_index": 3.6, "tauc_gap_ev": 0.947, "bulk_modulus_gpa": 20.433, "shear_modulus_gpa": 11.499, "hse06_gap_between_levels_at_gamma_ev": 1.103, "failures": ["It gave no response to a field. Its Born charges missed their sum rule by over 0.1 e an atom, as a stalled run's can, and it is left out."], "structure_from_the_learned_potential": {"cubic_cell_side_angstrom": 13.853, "positions_angstrom": {"Ge": [[10.313, 10.681, 6.697], [8.488, 2.689, 7.004], [11.119, 6.089, 9.969], [8.142, 9.026, 3.548], [12.15, 8.706, 2.814], [7.036, 11.513, 5.559], [12.777, 10.711, 6.258], [13.28, 3.125, 0.181], [12.234, 8.28, 10.285], [7.938, 3.777, 4.857], [2.254, 3.65, 7.46], [12.098, 10.712, 12.825], [6.093, 7.534, 7.045], [12.399, 1.517, 5.247], [3.326, 4.462, 3.507], [10.588, 1.273, 11.705], [3.784, 6.383, 9.167], [5.105, 8.517, 10.898], [1.296, 10.156, 3.672], [2.478, 0.877, 12.215], [8.606, 8.597, 10.07], [11.751, 3.944, 11.068], [6.656, 0.559, 4.058], [8.536, 5.158, 7.952], [1.416, 10.827, 9.637], [0.27, 13.463, 11.825], [9.581, 5.776, 2.463], [1.803, 3.212, 5.071], [1.127, 13.514, 4.205], [6.618, 3.756, 13.115], [9.69, 12.472, 13.546], [2.781, 3.842, 1.104], [0.537, 12.615, 6.416], [0.687, 6.336, 2.966], [8.29, 13.237, 2.501], [10.425, 8.078, 13.592], [2.473, 10.881, 11.908], [0.552, 8.536, 9.175]], "S": [[2.712, 1.224, 4.59], [9.973, 0.245, 1.343], [5.435, 12.483, 4.335], [12.677, 8.326, 12.521], [12.925, 10.763, 3.956], [8.021, 5.965, 5.629], [4.258, 8.675, 8.696], [10.809, 5.637, 7.823], [13.81, 3.568, 11.799], [11.14, 9.985, 1.166], [4.154, 4.923, 7.496], [2.967, 6.627, 3.481], [8.961, 13.682, 11.659], [12.324, 0.381, 12.953], [7.46, 11.853, 0.786], [13.492, 0.707, 7.065]], "Sb": [[6.161, 1.38, 7.245], [9.983, 7.331, 4.611], [9.795, 0.843, 5.579], [1.414, 6.205, 10.351], [5.087, 1.474, 2.026], [9.998, 13.076, 7.916], [7.149, 12.613, 8.018], [4.46, 9.353, 1.429], [3.344, 2.884, 10.633], [4.924, 12.221, 1.061], [9.328, 11.346, 4.161], [2.606, 9.329, 5.904], [5.842, 1.477, 10.211], [5.916, 4.047, 3.108], [0.015, 8.286, 6.592], [7.282, 8.791, 0.959], [7.241, 5.837, 1.146], [2.792, 11.803, 7.529], [4.358, 12.759, 12.11], [3.196, 8.489, 12.769]], "Se": [[8.115, 8.64, 7.78], [13.357, 12.288, 9.884], [6.746, 1.517, 0.045], [1.718, 1.673, 0.547], [0.675, 8.658, 1.837], [10.552, 9.981, 10.009], [2.157, 12.104, 2.582], [2.484, 1.565, 8.552], [4.27, 4.625, 13.235], [7.014, 9.877, 11.298], [5.744, 6.252, 10.529], [11.434, 6.165, 1.02], [7.388, 3.417, 10.824], [9.727, 3.526, 3.271], [6.137, 9.211, 5.053], [13.347, 3.735, 4.836], [11.214, 2.121, 9.602], [13.005, 0.431, 3.202], [0.679, 11.606, 13.385], [0.426, 4.907, 8.314], [10.349, 3.316, 12.938], [9.062, 6.494, 11.123], [0.978, 5.357, 0.629]]}}, "structure_relaxed_by_dft": {"cubic_cell_side_angstrom": 13.824, "positions_angstrom": {"Ge": [[10.125, 10.574, 6.617], [8.155, 2.621, 6.574], [11.084, 5.953, 10.037], [8.159, 9.077, 3.441], [12.209, 8.634, 2.673], [6.876, 11.44, 5.32], [12.657, 10.631, 6.326], [13.343, 2.996, 0.506], [12.208, 8.212, 10.159], [7.998, 3.893, 4.467], [1.896, 3.698, 7.445], [12.247, 10.832, 12.697], [6.708, 6.273, 7.455], [12.134, 1.443, 5.448], [3.599, 4.447, 4.037], [10.791, 1.222, 11.792], [3.688, 6.46, 9.081], [5.184, 8.445, 10.847], [1.24, 10.223, 3.674], [2.6, 1.011, 12.214], [8.647, 8.49, 9.985], [11.931, 3.94, 11.274], [6.531, 0.64, 3.955], [8.385, 4.468, 8.21], [1.446, 10.777, 9.587], [0.411, 13.529, 11.831], [9.778, 5.815, 2.327], [1.262, 3.556, 5.033], [0.951, 13.619, 4.284], [6.277, 3.927, 12.65], [9.586, 12.429, 13.513], [2.882, 3.804, 1.515], [0.437, 12.539, 6.423], [0.863, 6.175, 3.561], [8.205, 13.324, 2.404], [10.472, 8.291, 13.478], [2.61, 10.841, 11.789], [0.572, 8.51, 9.123]], "S": [[2.331, 1.507, 4.64], [9.886, 0.346, 1.223], [5.351, 12.472, 4.02], [12.715, 8.418, 12.383], [12.844, 10.695, 4.018], [7.94, 6.072, 5.241], [4.158, 8.713, 8.808], [10.562, 5.17, 8.012], [0.12, 3.764, 12.172], [11.316, 10.098, 1.12], [3.783, 5.019, 7.371], [3.143, 6.602, 3.626], [9.136, 13.635, 11.549], [12.453, 0.297, 13.1], [7.33, 11.931, 0.731], [13.211, 0.524, 7.224]], "Sb": [[5.858, 1.331, 6.974], [9.993, 7.37, 4.51], [9.605, 0.694, 5.518], [1.44, 6.29, 10.47], [5.235, 1.813, 1.881], [9.725, 12.98, 7.904], [6.855, 12.524, 7.808], [4.517, 9.367, 1.411], [3.473, 3.028, 10.576], [4.811, 12.296, 0.935], [9.26, 11.437, 4.066], [2.607, 9.334, 5.818], [6.028, 1.591, 9.923], [6.061, 4.428, 2.799], [0.047, 8.222, 6.555], [7.309, 8.731, 0.888], [7.563, 5.822, 0.823], [2.756, 11.794, 7.461], [4.427, 12.779, 11.92], [3.306, 8.453, 12.763]], "Se": [[7.972, 8.356, 7.783], [13.357, 12.252, 9.984], [6.626, 1.663, 13.556], [1.82, 1.613, 0.653], [0.811, 8.561, 1.977], [10.568, 9.937, 9.872], [2.043, 12.23, 2.677], [2.362, 1.667, 8.658], [4.019, 4.72, 13.417], [7.082, 9.821, 11.233], [5.723, 6.147, 10.353], [11.567, 6.354, 0.839], [8.125, 3.092, 10.179], [9.914, 3.548, 3.074], [6.244, 9.13, 4.909], [12.691, 3.723, 5.479], [11.706, 2.056, 9.793], [12.752, 0.529, 3.324], [0.875, 11.596, 13.324], [0.196, 4.928, 8.629], [10.384, 3.245, 13.0], [9.071, 6.486, 11.23], [0.866, 5.183, 1.239]]}}, "run_times": ["melt and quench on a learned NEP in LAMMPS, and an anneal on PET-MAD-S 1.6, 6 runs (97 to 103 atoms): 1,068 to 1,661 s each on 4 vCPUs (AMD EPYC).", "r²SCAN+rVV10 relaxation in VASP, 6 runs (97 to 103 atoms): 311 to 1,408 s each on 16 vCPUs (AMD EPYC, Intel Xeon).", "r²SCAN response to a field in VASP, 4 runs (97 to 103 atoms): 3,297 to 5,682 s each on 16 vCPUs (AMD EPYC).", "r²SCAN+rVV10 elastic constants in VASP, 6 runs (97 to 103 atoms): 854 to 2,780 s each on 16 vCPUs (AMD EPYC).", "HSE06 levels in VASP, 4 runs (97 to 103 atoms): 176 to 284 s each on 16 vCPUs (AMD EPYC).", "r²SCAN optical spectrum in VASP, 4 runs (97 to 103 atoms): 530 to 977 s each on 16 vCPUs (AMD EPYC).", "r²SCAN+rVV10 force constants in VASP, 2 runs (103 atoms): 645 to 769 s each on 16 vCPUs (AMD EPYC)."]}